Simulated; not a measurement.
{"formula": "CeCrS3", "space_group": "Pnma", "property": "magnetic ground state among collinear orders", "method": {"name": "r²SCAN", "program": "dft", "known_error": "On compounds of Ce, Yb and the actinides in our tests, it told rightly whether a magnet has a net moment or is an antiferromagnet in 29 of 41, and gave moments to 30 of 43 that have no magnetic order."}, "notes": ["The moments are spins alone, and a site's is that within a sphere whose radius is about 0.4 of its atom's shortest bond.", "A label such as S2 counts that element's sites, in the structure's order.", "The measured crystal that matches it was made under high pressure, and may be only metastable at normal pressure.", "r²SCAN leaves the 4f electron of trivalent Ce at the Fermi level, which can make an insulator a metal. A partly filled 4f shell has several states in r²SCAN, and a calculation can end in one that is up to 0.1 eV per atom above the lowest.", "Beside the open 4f shell of trivalent Ce, Eu or Yb, the gap in r²SCAN usually opens at the 4f levels, and was 4 to 8 times too narrow in our tests on five oxides.", "The moment on Ce is the spin alone, without the orbital moment, which opposes the spin and is usually larger."], "caution": "Some of these results are doubtful; see the notes after them.", "values": {"magnetic_order": "ferrimagnetic", "kind_of_order_is_decided_in_this_method": false, "net_moment_μB_per_formula_unit": 0.5, "magnetisation_T": 0.06, "site_moments_μB": {"Ce": [0.98, -0.98], "Cr": [2.72, -2.72], "S2": [0.03, -0.03], "S3": [0.04, -0.04]}, "list_of_orders_from_another_structure_or_filling": [{"order": "spins opposed in half of the Cr–Cr pairs at 3.44 Å, all of the Ce–Ce pairs at 4.43 Å and none of the Ce–Cr pairs at 3.57 Å", "energy_meV_per_magnetic_atom": -27}, {"order": "spins opposed in half of the Cr–Cr pairs at 3.44 Å, none of the Ce–Ce pairs at 4.43 Å and none of the Ce–Cr pairs at 3.57 Å", "energy_meV_per_magnetic_atom": -27}, {"order": "spins opposed in half of the Cr–Cr pairs at 3.44 Å, none of the Ce–Ce pairs at 4.43 Å and all of the Ce–Cr pairs at 3.57 Å", "energy_meV_per_magnetic_atom": -26}, {"order": "the ground state's order (spins opposed in all of the Cr–Cr pairs at 3.44 Å, half of the Ce–Ce pairs at 4.43 Å and 3/4 of the Ce–Cr pairs at 3.57 Å)", "energy_meV_per_magnetic_atom": -21}, {"order": "Ce opposed to Cr (spins opposed in none of the Cr–Cr pairs at 3.44 Å, none of the Ce–Ce pairs at 4.43 Å and all of the Ce–Cr pairs at 3.57 Å)", "energy_meV_per_magnetic_atom": -0.1}, {"order": "parallel spins", "energy_meV_per_magnetic_atom": 0}]}, "structure": {"cell": {"a": 7.835, "b": 3.785, "c": 13.116}, "sites": [["Ce", "4c", 0.0868, 0.25, 0.1716], ["Cr", "4c", 0.3417, 0.25, 0.9475], ["S", "4c", 0.1963, 0.25, 0.7881], ["S", "4c", 0.3367, 0.25, 0.506], ["S", "4c", 0.4852, 0.25, 0.1073]], "relaxed_in": "r²SCAN", "starting_structure": "a measured one from the Crystallography Open Database"}, "ground_state": {"method": "r²SCAN", "program": "dft", "energy_above_hull_meV_per_atom": 0}, "notes_on_the_results": {"notes": ["By their coarse meshes of k-points, the list's energies can be several meV off.", "The magnetic order is undecided, since the lowest states are too close to rank with confidence. One of them has a net moment of 4.0 μB per formula unit, and the values are for another. Cr spins are opposed in all of the Cr–Cr pairs at 3.41 Å and in none at 3.78 Å. Ce spins are parallel out to 3.78 Å, and opposed in half of the Ce–Ce pairs at 4.42 Å and in half at 5.07 Å.", "This is the lowest state found from 55 collinear starts. The list's distances and energies, per Ce or Cr atom, are from rougher runs with fewer k-points, on the structure to which parallel spins first relaxed. With the full k-points, this state lies 0.6 meV per Ce or Cr atom below parallel spins. The order that is lowest in the list ends 11.8 meV per Ce or Cr atom above this one. Relaxing the crystal in its magnetic order failed or led to another order, so its structure is not its own minimum. The list leaves out further states, from −25 up.", "Parallel spins gain 41 meV per Ce or Cr atom by a distortion that changes the crystal's symmetry, to which an opposed order led, and the comparison allows for that. Much of that gain may come from another filling of the f orbitals, and not from the atoms' moves.", "A distortion to a lower symmetry shifts atoms by up to 0.02 Å, which is averaged out in the structure that is given.", "The list is from before parallel spins gained 41 meV per Ce or Cr atom, so its differences hold much of that gain, and aren't couplings of the spins."]}}